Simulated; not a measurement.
{"formula": "Mn2NiGa", "space_group": "I-4m2", "property": "electric field gradients and quadrupole couplings", "method": {"name": "r²SCAN", "program": "our DFT code", "known_error": "In our tests on 74 crystals, none a known magnet or with a U, 83 quadrupole couplings lay typically 10% from the measured ones, but small ones can be far off, and in four salts with nearly degenerate d orbitals Fe's Mössbauer splittings were mostly 1.6 to 3 times too large."}, "notes": ["The gradients are for atoms at rest. Vzz is the tensor's principal value of largest size. A coupling is the size of eQVzz/h, for the isotope's tabulated quadrupole moment Q (Stone, IAEA, INDC(NDS)-0833, 2021). A site's number counts its element's sites in the structure's order.", "The gradient at Ni is less sure than the known error says. In our repeats of gradients over 0.3 × 10²¹ V/m² that passed our other checks, our DFT code's and VASP's sizes differed by over a quarter at 17 of 48 sites of Ni and 12 of 44 of Ir, against 4% of all others.", "The gradients are those of the magnetic state, whose order, uneven filling of the orbitals or slight distortion can give a site a gradient or an asymmetry that the structure's symmetry forbids. Where it makes a site's atoms differ, the largest is given. An NQR line leaves out the hyperfine field of that order, which would split it.", "The remaining notes are on the crystal's structure and ground state.", "r²SCAN can give a metal moments that are too large, or that the real one lacks, and can choose the wrong order.", "r²SCAN's large moments on Mn made several metals' volumes over 5% too large in our tests."], "caution": "Some of these results are doubtful; see the notes after them.", "structure": {"cell": {"a": 3.852, "c": 6.908}, "sites": [["Mn", "2a", 0, 0, 0], ["Mn", "2c", 0, 0.5, 0.25], ["Ni", "2b", 0, 0, 0.5], ["Ga", "2d", 0, 0.5, 0.75]], "relaxed_in": "r²SCAN", "starting_structure": "a calculated one from the Alexandria database"}, "values": {"sites": {"Mn1": {"Vzz_1e21_V_per_m2": 1.8, "asymmetry": 0.0, "isotope": "55Mn", "quadrupole_coupling_size_MHz": 14.4, "highest_NQR_line_MHz": 4.32}, "Mn2": {"Vzz_1e21_V_per_m2": 0.17, "asymmetry": 0.0, "isotope": "55Mn", "quadrupole_coupling_size_MHz": 1.38, "highest_NQR_line_MHz": 0.413}, "Ni": {"Vzz_1e21_V_per_m2": -0.28, "asymmetry": 0.0, "isotope": "61Ni", "quadrupole_coupling_size_MHz": 1.09, "highest_NQR_line_MHz": 0.544}, "Ga": {"Vzz_1e21_V_per_m2": 0.31, "asymmetry": 0.0, "Vzz_axis": "along c", "isotope": "69Ga", "quadrupole_coupling_size_MHz": 1.29, "highest_NQR_line_MHz": 0.646}}}, "ground_state": {"method": "r²SCAN", "program": "our DFT code", "energy_above_hull_meV_per_atom": 26, "magnetic_order": "ferrimagnetic"}, "notes_on_the_results": {"notes": ["By Löwdin's projections, Ga's p orbital along the axis of Vzz holds 1.04 electrons, and the two across it 1.01 each on average. These counts move charge from anions to cations, so they compare only between sites with like neighbours, and to about 0.03 electron. In our tests an imbalance of under 0.2 electron followed the gradient poorly.", "At Mn1, Mn2 and Ni, a coarser mesh of k-points may change the gradient by up to a quarter, or by 0.04 × 10²¹ V/m² where it is small."]}, "run_times": {"this_property": ["Our DFT code, r²SCAN single point with electric field gradients, 2 runs (4 atoms, spin-polarised): 57 s (7,776 k-points) and 2.4 min (21,296 k-points) on 16 vCPUs (AMD EPYC).", "Our DFT code, r²SCAN single point (4 atoms, 4,500 k-points, spin-polarised): 2.5 min on 4 vCPUs (AMD EPYC).", "Together these used 63 vCPU-minutes."]}}